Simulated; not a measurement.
{"formula": "BaSi2P2", "space_group": "P4_2mc", "property": "large polarons", "method": {"name": "r²SCAN, by Fröhlich's model and Feynman's solution of it, from the band masses, the Born charges and the vibrations at Γ", "program": "dft", "known_error": "In our tests on six simple semiconductors and halides, the electrons' coupling lay within 20% of the value that follows from measurements in five (listed by Devreese, arXiv:cond-mat/0004497) and was half of it in CuCl (whose measured phonon we took from memory), and holes, edges of d or f bands and compounds of Pb, Bi or Po weren't tested."}, "notes": ["Masses are in electron masses, at the polar phonons' energy from each band edge, and α is the Fröhlich coupling. The model leaves out short-range forces, which can trap a carrier whatever its α."], "caution": "Some of these results are doubtful; see the notes after them.", "values": {"electron_frohlich_coupling": null, "electron_polaron_binding_meV": null, "electron_polaron_mass_m_e": null, "hole_frohlich_coupling": 0.573, "hole_polaron_binding_meV": 14, "hole_polaron_mass_m_e": 0.35, "mean_longitudinal_polar_phonon_meV": 24}, "structure": {"cell": {"a": 7.509, "c": 8.347}, "sites": [["Ba", "2a", 0, 0, 0], ["Ba", "2c", 0, 0.5, 0.0302], ["Si", "4e", 0.1671, 0.5, 0.6136], ["Si", "4e", 0.3347, 0.5, 0.3704], ["P", "8f", 0.2382, 0.257, 0.7578]], "relaxed_in": "r²SCAN", "starting_structure": "a guess, made by putting other elements into another crystal's structure, and relaxing or resizing it with learned potentials"}, "ground_state": {"method": "r²SCAN", "program": "dft", "energy_above_hull_meV_per_atom": 0, "magnetic_order": "none"}, "notes_on_the_results": {"notes": ["ε∞ is 9.70 and ε₀ is 16.0, and 1/ε∞ − 1/ε₀, as a mean over directions, is 0.0407. The longitudinal polar modes that screen most lie between 13 and 58 meV. One mean stands for them only roughly.", "Electrons, at R: the conductivity mass is 0.72, and α uses ⟨√m⟩² = 0.84. Summed over the polar modes, α is 0.93, and with a mean phonon of 24 meV the length √(ħ/2mω) is 13.8 Å. The polaron is bound by 22.3 meV, and its mass is 0.89. With the band's anisotropy, the coupling is taken to add to the polaron's mass as α = 1.18 would in a round band. By direction and band, the masses run from about 0.40 to 3.2 or more, so one mass stands for them only roughly. None of these numbers for the electrons counts as a value, since in r²SCAN another valley at M, or a flat stretch of the band, lies within 0.05 eV of their edge, and the model leaves that out.", "Holes, at Γ: the conductivity mass is 0.32, and α uses ⟨√m⟩² = 0.32. Summed over the polar modes, α is 0.57, and with a mean phonon of 24 meV the length √(ħ/2mω) is 22.5 Å. The polaron is bound by 13.6 meV, and its mass is 0.35.", "With so narrow a calculated gap, ε∞ and a light band's mass can be far off, and the polarons' values with them.", "The remaining notes are on the crystal's structure and ground state.", "At its size, the gap in r²SCAN is typically 20 to 40% too narrow, by our tests, and can be under half the real one."]}, "run_times": {"this_property": ["r²SCAN DFPT Γ-point phonons, permittivity and Born charges with their ground state (20 atoms, 48 k-points, further k-points of its own for the field's response): 1.7 min on 16 vCPUs (AMD EPYC).", "r²SCAN single point with band energies, 4 runs (20 atoms, 48 k-points): from 10 s (bands at 19 k-points) to 17 s (bands at 56 k-points) on 16 vCPUs (AMD EPYC), summing to 54 s.", "r²SCAN single point with band energies (20 atoms, 48 k-points, bands at 16 k-points): 28 s on 4 vCPUs (AMD EPYC).", "Together these used 44 vCPU-minutes."]}}